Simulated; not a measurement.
{"formula": "La2Ni3CuP4", "space_group": "P-4m2", "property": "orbital make-up of the electronic states", "method": {"name": "r²SCAN, with Löwdin's projections of the states", "program": "our DFT code", "known_error": "In our tests on 61 crystals, our DFT code and VASP agreed within 0.05 eV on a centre and 1 point on a share nine times in ten, but another choice of orbitals often changes a share by 10 to 60% of itself, and typically moves a centre by 0.1 eV, or by 0.3 for an early metal's d and 0.7 for a metal's p."}, "notes": ["Our DFT code projects the states on free atoms' orbitals, made orthogonal by Löwdin's method, and our own script averages over energy, so counts and shares are approximate.", "A shell's centre is the mean energy of the middle 80% of its filled states, over all its element's atoms, and its marks are the means around their 10% and 90% points. Its count includes its share of the bonds, so a formally empty shell has one too.", "Energies are from the Fermi level, and states are counted down to −12 eV, or −17 for La 5d and P 3p. A shell may have gaps between its marks, so its centre is a mean and needn't be a level. Weight in a distant band can pull a mark far out, and the centre too.", "Densities of states are of both spins, and are converged to about 5%, except beside narrow peaks and in dips. Those at the Fermi level are averaged over about 0.1 eV, so beside a steep edge they take in its tail.", "The rest of the states lies in shells that aren't named, such as most elements' outer s, or in no orbital, as between the atoms. Most metals' empty p shells aren't projected on, so their neighbours' counts and shares take in part of that weight.", "The d shell of La is wide enough to take in part of the neighbours' states, so its weight in the filled states and at the Fermi level can be too high.", "The f shell of La is empty in the free atom, so its count is mixed in from other states, and its weight in the filled states and at the Fermi level depends much on the projection."], "structure": {"cell": {"a": 4.12, "c": 9.239}, "sites": [["La", "2g", 0, 0.5, 0.2525], ["Ni", "1a", 0, 0, 0], ["Ni", "2g", 0, 0.5, 0.6075], ["Cu", "1b", 0.5, 0.5, 0], ["P", "1c", 0.5, 0.5, 0.5], ["P", "1d", 0, 0, 0.5], ["P", "2g", 0, 0.5, 0.8677]], "relaxed_in": "r²SCAN", "starting_structure": "a calculated one from the Alexandria database"}, "values": {"filled_shells": {"La 5d": {"electrons_per_atom": 2.4, "centre_eV": null, "lower_mark_eV": null, "upper_mark_eV": -0.7}, "La 4f": {"electrons_per_atom": 0.2, "centre_eV": -2.22, "lower_mark_eV": -6.1, "upper_mark_eV": -0.3}, "Ni 3d": {"electrons_per_atom": 8.8, "centre_eV": -2.36, "lower_mark_eV": -4.4, "upper_mark_eV": -0.9}, "Cu 3d": {"electrons_per_atom": 9.7, "centre_eV": -3.61, "lower_mark_eV": -4.8, "upper_mark_eV": -2.3}, "P 3p": {"electrons_per_atom": 3.7, "centre_eV": -4.21, "lower_mark_eV": -6.6, "upper_mark_eV": -1.2}}, "states_at_the_fermi_level_per_eV_per_atom": 0.31, "mean_states_per_eV_per_atom_in_ranges_from_the_fermi_level": {"−1.5 to 0 eV": 0.65, "−0.3 to 0 eV": 0.37, "0 to 0.3 eV": 0.27, "0 to 1.5 eV": 0.3}, "shares_at_the_fermi_level_percent": {"Ni 3d": 41, "P 3p": 30, "La 5d": 13, "La 4f": 5, "Cu 3d": 4, "the rest": 8}, "states_at_the_fermi_level_per_eV_per_atom_of_its_element": {"La 5d": 0.2, "La 4f": 0.074, "Ni 3d": 0.43, "Cu 3d": 0.11, "P 3p": 0.23}}, "ground_state": {"method": "r²SCAN", "program": "our DFT code", "energy_above_hull_meV_per_atom": 0, "magnetic_order": "none"}, "notes_on_the_results": {"notes": ["Part of La 5d lies far down, among the s bands, which pull its lower mark down to −10.3 eV, and can pull its centre too, which comes out at −3.66 eV, so neither is given as a value.", "Within 1.5 eV of the Fermi level the density of states, per eV and atom and averaged over about 0.1 eV, is highest (0.90) at −1.20 eV. Within 1.5 eV of the Fermi level it is lowest (0.24) at +0.80 eV."]}, "run_times": {"this_property": ["Our DFT code, r²SCAN single point with density of states (10 atoms, 324 k-points, 1,792-point k-mesh for the density of states): 32 s on 16 vCPUs (AMD EPYC)."]}}